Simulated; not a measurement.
{"formula": "Ta3NbMn8", "space_group": "P3m1", "property": "relaxed structure and formation energy", "method": {"name": "r²SCAN", "program": "dft", "known_error": "On magnetic metals in our tests, it missed measured formation enthalpies by 0.08 eV per atom and volumes by 2% on average. Its competing phases and elements may have used any of our builds. Put on one zero, their energies agreed within 0.13 meV per atom in nine of ten, but about one magnetic run in fifty ended in another state."}, "notes": ["A learned potential took the relaxation's first steps, and DFT finished it. No distortion of lower symmetry was looked for, except any that an order of spins or orbitals brings, so the crystal may be unstable against one.", "The values with spin–orbit coupling rest on a further run, with no atom moved and the spins started along c. All the others leave it out.", "The hull is built from a list of measured and predicted phases of these elements, in the same method. Most of those were relaxed by a learned potential and then loosely by DFT, which in a few left the potential's cell as it was.", "In our tests the cohesive energies of 22 transition metals missed by 0.4 eV per atom on average, and a compound carries its elements' errors in proportion.", "The states at the Fermi level are averaged over about 0.1 eV.", "A label such as Ta1 counts that element's sites, in the structure's order.", "The formation energy is relative to bcc Ta, bcc Nb and antiferromagnetic δ-Mn (lower in r²SCAN than its usual form).", "Our list of phases has no other structure of this formula, so none was compared.", "A non-collinear magnetic order, of which none was calculated, may be lower.", "r²SCAN can give a metal moments that are too large, or that the real one lacks, and can choose the wrong order."], "caution": "Some of these results are doubtful; see the notes after them.", "structure": {"cell": {"a": 4.986, "c": 8.002}, "sites": [["Ta", "1a", 0, 0, 0], ["Ta", "1a", 0, 0, 0.3627], ["Ta", "1b", "1/3", "2/3", 0.4992], ["Nb", "1b", "1/3", "2/3", 0.8628], ["Mn", "1c", "2/3", "1/3", 0.4315], ["Mn", "1c", "2/3", "1/3", 0.9316], ["Mn", "3d", 0.495, 0.505, 0.182], ["Mn", "3d", 0.8384, 0.1616, 0.6805]], "relaxed_in": "r²SCAN", "before_relaxation": {"source": "a guess, made by putting other elements into another crystal's structure, and relaxing or resizing it with learned potentials", "space_group": "P3m1", "cell": {"a": 4.892, "c": 7.87}, "sites": [["Ta", "1a", 0, 0, 0], ["Ta", "1a", 0, 0, 0.3706], ["Ta", "1b", "1/3", "2/3", 0.497], ["Nb", "1b", "1/3", "2/3", 0.8704], ["Mn", "1c", "2/3", "1/3", 0.434], ["Mn", "1c", "2/3", "1/3", 0.9346], ["Mn", "3d", 0.4992, 0.5008, 0.1859], ["Mn", "3d", 0.834, 0.166, 0.6826]]}}, "values": {"formation_energy_eV_per_atom": -0.084, "energy_above_hull_meV_per_atom": 0, "cohesive_energy_eV_per_atom": 4.76, "band_gap_eV": 0.0, "states_at_fermi_level_per_eV_per_atom": 0.74, "unenhanced_sommerfeld_coefficient_mJ_per_K2_per_mol_of_atoms": 1.76, "density_g_per_cm3": 10.36, "volume_Å3_per_atom": 14.36, "magnetic_order": "antiferromagnetic", "kind_of_order_is_decided_in_this_method": true, "net_moment_μB_per_formula_unit": 0.0, "formation_energy_with_spin_orbit_eV_per_atom": -0.089, "band_gap_with_spin_orbit_eV": 0.0, "states_at_fermi_level_with_spin_orbit_per_eV_per_atom": 0.75, "dimensions_of_bonding": 3, "is_polar": true, "nearest_neighbours_Å": {"Mn–Mn": 2.42, "Ta–Mn": 2.88, "Nb–Mn": 2.89}, "neighbours": {"Ta1": "12 Mn (6 at 2.89, 3 at 2.91 and 3 at 2.93 Å), 1 Ta at 2.90 Å and 3 Nb at 3.08 Å", "Ta2": "12 Mn (6 at 2.88, 3 at 2.90 and 3 at 2.93 Å) and 4 Ta (1 at 2.90 and 3 at 3.08 Å)", "Ta3": "12 Mn (6 at 2.88, 3 at 2.90 and 3 at 2.93 Å), 1 Nb at 2.91 Å and 3 Ta at 3.08 Å", "Nb": "12 Mn (6 at 2.89, 3 at 2.91 and 3 at 2.93 Å) and 4 Ta (1 at 2.91 and 3 at 3.08 Å)", "Mn1": "6 Mn (3 at 2.48 and 3 at 2.49 Å) and 6 Ta at 2.93 Å [icosahedron]", "Mn2": "6 Mn (3 at 2.49 and 3 at 2.50 Å), 3 Ta at 2.93 Å and 3 Nb at 2.93 Å [icosahedron]", "Mn3": "6 Mn (2 at 2.42, 2 at 2.49 and 2 at 2.57 Å), 5 Ta (2 at 2.88, 2 at 2.89 and 1 at 2.90 Å) and 1 Nb at 2.91 Å [icosahedron]", "Mn4": "6 Mn at 2.42 to 2.57 Å, 4 Ta (2 at 2.88, 1 at 2.90 and 1 at 2.91 Å) and 2 Nb at 2.89 Å [icosahedron]"}, "lowest_mixture_of_other_formulas": [{"formula": "TaMn", "space_group": "Pm-3m", "share_of_atoms": 0.5, "formation_energy_eV_per_atom": -0.131, "structure_is_by_analogy": true}, {"formula": "NbMn2", "space_group": "Ama2", "share_of_atoms": 0.25, "formation_energy_eV_per_atom": -0.037}, {"formula": "Mn", "share_of_atoms": 0.25}], "energy_above_that_mixture_meV_per_atom": -10}, "notes_on_the_results": {"notes": ["The relaxed crystal is itself among the listed phases, one built by analogy with a form of Ta₃Mn₈Os.", "In its magnetic order, a distortion strains the crystal by up to 1.2% and shifts atoms by up to 0.09 Å, which is averaged out in the structure that is given."]}, "run_times": {"relaxation_and_ground_state": ["The learned potential PET-OMat, first guess at the structure, which DFT may not use (12 atoms): 10 s on 4 vCPUs (Intel Xeon).", "r²SCAN single point, 4 runs (12 atoms, spin-polarised): from 58 s to 5.9 min (both of those: 75 k-points) on 4 vCPUs (AMD EPYC), summing to 11 min.", "r²SCAN single point (12 atoms, 288 k-points, spin-polarised, light settings): 1.9 min on 16 vCPUs (AMD EPYC).", "r²SCAN relaxation, 10 runs (spin-polarised): from 25 s (12 atoms, 288 k-points, 6 steps) to 2.0 min (24 atoms, 128 k-points, 7 steps) on 16 vCPUs (AMD EPYC), summing to 11 min.", "r²SCAN single point, 21 runs (12 atoms, light settings): from 17 s (320 k-points) to 50 s (320 k-points, spin-polarised) on 4 vCPUs (AMD EPYC), summing to 12 min.", "r²SCAN single point, 57 runs (spin-polarised): from 14 s (12 atoms, 384 k-points, light settings) to 1.8 min (24 atoms, 350 k-points) on 16 vCPUs (AMD EPYC), summing to 32 min.", "r²SCAN single point, with its SCF unconverged (12 atoms, 288 k-points, spin-polarised, light settings): 8.3 min on 4 vCPUs (AMD EPYC).", "r²SCAN single point with band energies (24 atoms, 240 k-points, bands at 194 k-points, spin-polarised): 3.0 min on 16 vCPUs (AMD EPYC).", "r²SCAN single point with density of states (24 atoms, 54 k-points, 432-point k-mesh for the density of states, spin-polarised): 79 s on 16 vCPUs (AMD EPYC).", "r²SCAN+SOC single point with density of states (24 atoms, 54 k-points, 432-point k-mesh for the density of states): 4.1 min on 16 vCPUs (AMD EPYC).", "Together these used 16 vCPU-hours."]}}